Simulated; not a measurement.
{"material": "HfO2 with Lu on 3.12% of the cation sites and Nb on 3.12% of the cation sites, stress-free", "wanted": "its permittivity, stiffness and piezoelectric constants", "series": ["Fluorite oxides with 1 Lu on cation sites and 1 Nb on cation sites, in a cell of 32 formula units, stress-free: the host changes", "HfO2 with 1 X on cation sites and 1 Nb on cation sites, in a cell of 32 formula units, stress-free: the element X changes", "HfO2 with n Lu on cation sites and n Nb on cation sites, in a cell of 32 formula units, stress-free: the number n changes"], "method": "Plane-wave PAW DFT in our DFT code, at 0 K, in a neutral periodic cell of 32 formula units, Hf30LuNbO64, with a smooth cutoff centred at 570 eV (510 in HSE06). Structures were searched with the learned potential PET-MAD, and relaxed on the forces of r²SCAN+rVV10. The cations are in one fixed quasi-random arrangement. The search for the tetragonal phase leans against forms in which Hf and Zr lose their eighth bond, so such a form can lie lower. The cell's edges are relaxed and its angles held, but for the monoclinic one. Values in r²SCAN, PBEsol, LDA and HSE06 are each relaxed again in that functional, on its own lattice. Gaps are between the last filled and the first empty level on four k-points that include Γ, after a search for lower electronic states. Optical permittivities and Born charges are by perturbation theory, on k-points that our DFT code refines. The ions' harmonic response, the stiffness and the Berry phases are by finite differences on the k-point (¼, ¼, ¼), and in HSE06 on those four points.", "definitions": "Permittivities are relative and at fixed strain, stiffnesses are at fixed field, and piezoelectric constants are the proper ones. All are those of one domain, with no part from moving walls, hopping defects or a change of phase. Axes 1, 2 and 3 are x, y and z, which lie along or near each cell's a, b and c. In the polar phase a is the long axis, and c points along the polarisation as counted from the fluorite structure. The tetragonal phase has a cell like the fluorite's, and its fourfold axis is that of its largest shift, which is usually a. d33f is along c, with the plane across it clamped. A mean is a third of the trace. The effective polar frequency is that at which one vibration with all the Born charges' strength would give the ions' part of the permittivity. The shifts are means along axis 3, for a field or a strain along it, and linearity is tested only there. Coordinations are Hoppe's effective ones.", "known_errors": ["Mean errors of r²SCAN+rVV10 against measurements at room temperature, with marks that were set beforehand: monoclinic and polar fluorites' static permittivity, 17% on 4 values (mark 25%); bulk yttria-stabilised zirconia's static permittivity, 21% on 4 values (mark 20%) and 44% on 1 change with doping, which misses; doped tetragonal and cubic films' static permittivity, 41% on 6 values (mark 25%), which misses; yttria-stabilised zirconia's optical permittivity, 9% on 1 value (mark 10%).", "For HfO2 and its alloys alone, the sizes were off by these amounts: static permittivity −31 to +145% (8 values).", "For ZrO2 and its alloys alone, the sizes were off by these amounts: static permittivity −11 to +27% (6 values); optical permittivity +9% (1 value).", "Laboratories differ by up to about half on these permittivities. Stiffnesses, piezoelectric constants, strained films and uncompensated vacancies weren't checked against measurements.", "Against denser k-meshes, in one or two doped cells, the semilocal permittivities, stiffnesses and e33 moved by 0.2% at most, and the shears' e by under 2%, but the one k-point splits tetragonal HfO2's two equal principal values by up to 6%.", "In 16 polar cells VASP, along our DFT code's patterns of shifts, differed on average by 2.9% in the ions' part of ε33, 3.7% in e33 and 0.6% in C33.", "In 3 doped hafnias, the standard deviation between two or three quasi-random arrangements was 0 to 2% in the monoclinic phase's mean static permittivity, 1 to 5% in the polar one's, 18 to 39% in the tetragonal one's and 7 to 43% in e33.", "In 5 doped zirconias, the standard deviation between two or three quasi-random arrangements was 0 to 1% in the monoclinic phase's mean static permittivity, 1 to 10% in the polar one's, 2 to 7% in the tetragonal one's and 3 to 32% in e33."], "doubts": ["Some of these results are doubtful; see the notes after them."], "phases": {"polar orthorhombic (Pca2₁)": {"mean_static_permittivity": {"r²SCAN+rVV10": 21.4, "r²SCAN": 22.2, "PBEsol": 22.8, "LDA": 21.5, "HSE06": 21.4}, "static_permittivity_11_22_33": {"r²SCAN+rVV10": [19.2, 23.3, 21.8], "r²SCAN": [19.7, 24.2, 22.6], "PBEsol": [20.4, 25.2, 22.7], "LDA": [19.4, 23.9, 21.2], "HSE06": [18.8, 23.2, 22.0]}, "mean_optical_permittivity": {"r²SCAN+rVV10": 4.78, "r²SCAN": 4.75, "PBEsol": 5.19, "LDA": 5.21, "HSE06": 4.45}, "e33_C_per_m2": {"r²SCAN+rVV10": -1.4, "r²SCAN": -1.28, "PBEsol": -1.33, "LDA": -1.46, "HSE06": -1.31}, "e31_C_per_m2": {"r²SCAN+rVV10": -1.67, "r²SCAN": -1.97, "PBEsol": -1.63, "LDA": -1.33, "HSE06": -2.03}, "e32_C_per_m2": {"r²SCAN+rVV10": -1.48, "r²SCAN": -1.5, "PBEsol": -1.43, "LDA": -1.37, "HSE06": -1.46}, "e15_C_per_m2": {"r²SCAN+rVV10": -0.24, "r²SCAN": -0.31, "PBEsol": -0.24, "LDA": -0.17, "HSE06": -0.33}, "e24_C_per_m2": {"r²SCAN+rVV10": 0.66, "r²SCAN": 0.65, "PBEsol": 0.7, "LDA": 0.73, "HSE06": 0.57}, "d33_pm_per_V": {"r²SCAN+rVV10": -2.0, "r²SCAN": -1.5, "PBEsol": -1.9, "LDA": -2.5, "HSE06": -1.6}, "d31_pm_per_V": {"r²SCAN+rVV10": -2.8, "r²SCAN": -4.2, "PBEsol": -2.9, "LDA": -1.6, "HSE06": -4.5}, "d32_pm_per_V": {"r²SCAN+rVV10": -1.9, "r²SCAN": -1.7, "PBEsol": -1.9, "LDA": -1.8, "HSE06": -1.5}, "d15_pm_per_V": {"r²SCAN+rVV10": -2.5, "r²SCAN": -3.4, "PBEsol": -2.6, "LDA": -1.7, "HSE06": -3.7}, "d24_pm_per_V": {"r²SCAN+rVV10": 6.8, "r²SCAN": 6.9, "PBEsol": 7.9, "LDA": 7.7, "HSE06": 5.8}, "d33f_pm_per_V": {"r²SCAN+rVV10": -3.48, "r²SCAN": -3.18, "PBEsol": -3.46, "LDA": -3.67, "HSE06": -3.21}, "C11_C22_C33_GPa": {"r²SCAN+rVV10": [402, 414, 401], "r²SCAN": [376, 411, 404], "PBEsol": [384, 394, 384], "LDA": [425, 414, 398], "HSE06": [366, 417, 409]}, "C23_C13_C12_GPa": {"r²SCAN+rVV10": [133, 117, 155], "r²SCAN": [132, 107, 143], "PBEsol": [130, 116, 150], "LDA": [139, 134, 171], "HSE06": [132, 103, 139]}, "C44_C55_C66_GPa": {"r²SCAN+rVV10": [97, 98, 140], "r²SCAN": [95, 91, 134], "PBEsol": [90, 91, 132], "LDA": [95, 101, 143], "HSE06": [98, 89, 133]}, "Hill_bulk_and_shear_moduli_GPa": {"r²SCAN+rVV10": [225, 119], "r²SCAN": [217, 116], "PBEsol": [217, 112], "LDA": [236, 119], "HSE06": [215, 116]}, "gap_eV": {"r²SCAN+rVV10": 3.5, "r²SCAN": 3.52, "PBEsol": 3.11, "LDA": 3.11, "HSE06": 4.75}, "lattice_constants_A": {"r²SCAN+rVV10": [5.234, 5.021, 5.046], "r²SCAN": [5.251, 5.032, 5.063], "PBEsol": [5.231, 5.019, 5.045], "LDA": [5.184, 4.979, 5.0], "HSE06": [5.249, 5.036, 5.065]}, "what_explains_them_in_r²SCAN+rVV10": {"volume_per_cation_site_A3": 33.15, "density_g_per_cm3": 10.404, "by_element": {"Lu": {"coordination": 6.8, "bond_A": 2.225, "bader_charge_e": 2.22, "mean_born_charge_e": 3.92, "shift_against_O_pm_per_MV_per_cm": 0.7, "shift_against_O_pm_per_percent_of_strain": -1.35}, "Hf": {"coordination": 6.8, "bond_A": 2.131, "bader_charge_e": 2.73, "mean_born_charge_e": 5.22, "shift_against_O_pm_per_MV_per_cm": 0.68, "shift_against_O_pm_per_percent_of_strain": -1.02}, "Nb": {"coordination": 6.5, "bond_A": 2.045, "bader_charge_e": 2.88, "mean_born_charge_e": 6.16, "shift_against_O_pm_per_MV_per_cm": 0.69, "shift_against_O_pm_per_percent_of_strain": -0.94}, "O": {"coordination": 3.4, "bond_A": 2.129, "bader_charge_e": -1.36, "mean_born_charge_e": -2.6}}, "largest_shear_stress_that_the_held_shape_leaves_GPa": 0.2, "anions'_mean_polar_shift_A": 0.287, "effective_polar_frequency_per_cm": 309, "ions'_part_of_the_permittivity_33": {"linear": 17.1, "between fields of ±1 MV/cm": 17.1}, "with_the_ions_clamped": {"e33_C_per_m2": 0.63, "C33_GPa": 452}, "ions'_part_of_e33_C_per_m2": {"linear": -2.02, "between strains of ±0.5%": -2.02}}}, "tetragonal (P4₂/nmc)": {"mean_static_permittivity": {"r²SCAN+rVV10": 73.5, "r²SCAN": 68.6, "PBEsol": 79.9, "LDA": 54.2, "HSE06": 74.8}, "static_permittivity's_principal_values": {"r²SCAN+rVV10": [17.5, 97.3, 105.7], "r²SCAN": [17.7, 82.4, 105.6], "PBEsol": [18.8, 105.4, 115.5], "LDA": [19.0, 68.5, 75.2], "HSE06": [18.0, 96.1, 110.3]}, "mean_optical_permittivity": {"r²SCAN+rVV10": 4.79, "r²SCAN": 4.75, "PBEsol": 5.21, "LDA": 5.26, "HSE06": 4.48}, "Hill_bulk_and_shear_moduli_GPa": {"r²SCAN+rVV10": [202, 64]}, "gap_eV": {"r²SCAN+rVV10": 3.7, "r²SCAN": 3.79, "PBEsol": 3.31, "LDA": 3.19, "HSE06": 5.11}, "lattice_constants_A": {"r²SCAN+rVV10": [5.18, 5.053, 5.049], "r²SCAN": [5.209, 5.066, 5.062], "PBEsol": [5.172, 5.051, 5.047], "LDA": [5.104, 5.01, 5.005], "HSE06": [5.196, 5.065, 5.062]}, "share_of_Hf_and_Zr_with_eight_bonds_of_those_that_vacancies_allow": {"r²SCAN+rVV10": 1.0, "r²SCAN": 0.8, "PBEsol": 1.0, "LDA": 1.0, "HSE06": 1.0}, "what_explains_them_in_r²SCAN+rVV10": {"volume_per_cation_site_A3": 33.04, "density_g_per_cm3": 10.439, "by_element": {"Lu": {"coordination": 7.5, "bond_A": 2.263, "bader_charge_e": 2.23, "mean_born_charge_e": 3.94, "shift_against_O_pm_per_MV_per_cm": 4.3}, "Hf": {"coordination": 6.6, "bond_A": 2.138, "bader_charge_e": 2.74, "mean_born_charge_e": 5.29, "shift_against_O_pm_per_MV_per_cm": 4.02}, "Nb": {"coordination": 4.3, "bond_A": 1.919, "bader_charge_e": 2.84, "mean_born_charge_e": 5.98, "shift_against_O_pm_per_MV_per_cm": 3.93}, "O": {"coordination": 3.3, "bond_A": 2.133, "bader_charge_e": -1.36, "mean_born_charge_e": -2.63}}, "anions'_mean_tetragonal_shift_along_a_b_c_A": [0.27, 0.04, 0.01], "effective_polar_frequency_per_cm": 153, "ions'_part_of_the_permittivity_33": {"linear": 97.6, "between fields of ±1 MV/cm": 98.3}}}, "monoclinic (P2₁/c)": {"mean_static_permittivity": {"r²SCAN+rVV10": 17.7, "r²SCAN": 18.0, "PBEsol": 18.6, "LDA": 17.8, "HSE06": 17.4}, "static_permittivity's_principal_values": {"r²SCAN+rVV10": [14.4, 18.5, 20.2], "r²SCAN": [14.8, 18.8, 20.6], "PBEsol": [15.2, 19.3, 21.4], "LDA": [14.4, 18.5, 20.5], "HSE06": [14.5, 17.9, 19.7]}, "mean_optical_permittivity": {"r²SCAN+rVV10": 4.63, "r²SCAN": 4.59, "PBEsol": 5.01, "LDA": 5.04, "HSE06": 4.3}, "Hill_bulk_and_shear_moduli_GPa": {"r²SCAN+rVV10": [187, 103]}, "gap_eV": {"r²SCAN+rVV10": 3.43, "r²SCAN": 3.39, "PBEsol": 3.0, "LDA": 3.04, "HSE06": 4.58}, "lattice_constants_A": {"r²SCAN+rVV10": [5.26, 5.091, 5.186], "r²SCAN": [5.296, 5.115, 5.184], "PBEsol": [5.273, 5.1, 5.177], "LDA": [5.214, 5.05, 5.144], "HSE06": [5.305, 5.129, 5.175]}, "what_explains_them_in_r²SCAN+rVV10": {"angles_deg": [90.0, 90.0, 99.3], "volume_per_cation_site_A3": 34.27, "density_g_per_cm3": 10.064, "by_element": {"Lu": {"coordination": 6.8, "bond_A": 2.216, "bader_charge_e": 2.21, "mean_born_charge_e": 3.85, "shift_against_O_pm_per_MV_per_cm": 0.44}, "Hf": {"coordination": 6.7, "bond_A": 2.126, "bader_charge_e": 2.72, "mean_born_charge_e": 5.15, "shift_against_O_pm_per_MV_per_cm": 0.5}, "Nb": {"coordination": 6.5, "bond_A": 2.042, "bader_charge_e": 2.88, "mean_born_charge_e": 6.12, "shift_against_O_pm_per_MV_per_cm": 0.58}, "O": {"coordination": 3.4, "bond_A": 2.126, "bader_charge_e": -1.36, "mean_born_charge_e": -2.57}}, "largest_shear_stress_that_the_held_shape_leaves_GPa": 0.3, "effective_polar_frequency_per_cm": 344, "ions'_part_of_the_permittivity_33": {"linear": 13.7, "between fields of ±1 MV/cm": 13.8}}}}, "changes": {"from": "HfO2, stress-free", "the polar phase's mean static permittivity": {"r²SCAN+rVV10": 0.5, "r²SCAN": 0.6, "PBEsol": 0.5, "LDA": 0.4, "HSE06": 0.6, "methods_agree_on_the_sign": "yes"}, "the polar phase's e33, in C/m²": {"r²SCAN+rVV10": 0.0, "r²SCAN": -0.01, "PBEsol": 0.01, "LDA": 0.01, "HSE06": -0.01, "methods_agree_on_the_sign": "too close to tell"}, "the polar phase's d33 with its plane clamped, in pm/V": {"r²SCAN+rVV10": -0.06, "r²SCAN": -0.08, "PBEsol": -0.04, "LDA": -0.03, "HSE06": -0.1, "methods_agree_on_the_sign": "too close to tell"}, "the tetragonal phase's mean static permittivity": {"r²SCAN+rVV10": -6.1, "r²SCAN": -53.5, "PBEsol": -5.5, "LDA": -2.0, "HSE06": -6.5, "methods_agree_on_the_sign": "yes"}, "the monoclinic phase's mean static permittivity": {"r²SCAN+rVV10": 0.4, "r²SCAN": 0.4, "PBEsol": 0.4, "LDA": 0.3, "HSE06": 0.4, "methods_agree_on_the_sign": "yes"}}, "r²SCAN+rVV10_structure_of_the_polar_phase": {"cell_A": [[10.468, 0.0, 0.0], [0.0, 10.041, 0.0], [0.0, 0.0, 10.093]], "fractional_positions": {"Lu": "0.9858 0.9919 0.9997", "Hf": "0.9831 0.9912 0.5001; 0.0169 0.7592 0.7496; 0.0151 0.7599 0.2495; 0.9844 0.4912 0.0002; 0.9842 0.4907 0.4999; 0.0174 0.2569 0.7482; 0.0172 0.2586 0.2493; 0.7670 0.9899 0.7500; 0.7664 0.9921 0.2505; 0.7361 0.7610 0.0040; 0.7336 0.7591 0.4998; 0.7662 0.4915 0.2491; 0.7321 0.2569 0.0018; 0.7342 0.2584 0.4992; 0.4841 0.9907 0.9994; 0.4835 0.9926 0.4999; 0.5139 0.7589 0.7480; 0.5161 0.7596 0.2498; 0.4832 0.4918 0.0007; 0.4834 0.4929 0.4992; 0.5165 0.2578 0.7512; 0.5152 0.2592 0.2507; 0.2656 0.9898 0.7509; 0.2659 0.9908 0.2494; 0.2336 0.7587 0.9994; 0.2325 0.7586 0.4987; 0.2668 0.4897 0.7499; 0.2659 0.4920 0.2505; 0.2326 0.2591 0.0018; 0.2346 0.2583 0.4994", "Nb": "0.7669 0.4910 0.7519", "O": "0.8649 0.8476 0.8709; 0.8826 0.8540 0.6239; 0.8672 0.8557 0.3766; 0.8760 0.8487 0.1291; 0.9312 0.5834 0.8117; 0.8127 0.5866 0.5756; 0.9325 0.5903 0.3212; 0.8154 0.5874 0.0665; 0.8610 0.3588 0.8715; 0.8826 0.3561 0.6261; 0.8661 0.3560 0.3751; 0.8830 0.3558 0.1237; 0.9304 0.0911 0.8091; 0.8136 0.0879 0.5658; 0.9343 0.0897 0.3190; 0.8106 0.0922 0.0740; 0.6177 0.8881 0.8746; 0.6326 0.8949 0.6246; 0.6167 0.8945 0.3756; 0.6312 0.8971 0.1252; 0.6873 0.6493 0.8128; 0.5650 0.6619 0.5671; 0.6843 0.6608 0.3187; 0.5675 0.6607 0.0678; 0.6194 0.3984 0.8729; 0.6388 0.3980 0.6289; 0.6165 0.3958 0.3766; 0.6317 0.3950 0.1254; 0.6817 0.1585 0.8213; 0.5653 0.1635 0.5691; 0.6825 0.1617 0.3196; 0.5622 0.1631 0.0675; 0.3684 0.8534 0.8744; 0.3827 0.8546 0.6248; 0.3666 0.8552 0.3749; 0.3845 0.8549 0.1243; 0.4349 0.5895 0.8189; 0.3155 0.5897 0.5690; 0.4341 0.5900 0.3191; 0.3171 0.5898 0.0691; 0.3684 0.3546 0.8749; 0.3857 0.3557 0.6246; 0.3669 0.3558 0.3751; 0.3816 0.3551 0.1256; 0.4345 0.0876 0.8173; 0.3156 0.0888 0.5686; 0.4344 0.0893 0.3192; 0.3157 0.0877 0.0674; 0.1225 0.8902 0.8706; 0.1321 0.8946 0.6238; 0.1162 0.8957 0.3751; 0.1373 0.8890 0.1283; 0.1815 0.6556 0.8192; 0.0644 0.6607 0.5678; 0.1829 0.6604 0.3192; 0.0633 0.6616 0.0662; 0.1156 0.3930 0.8751; 0.1343 0.3949 0.6246; 0.1168 0.3953 0.3755; 0.1326 0.4016 0.1254; 0.1837 0.1595 0.8195; 0.0655 0.1622 0.5672; 0.1853 0.1612 0.3193; 0.0694 0.1695 0.0732"}}, "notes_on_the_results": {"doubts": ["The tetragonal phase's atoms moved further after its cell was relaxed, which leaves a stress of 0.6 GPa in r²SCAN."]}, "run_times": ["one phase's search with PET-MAD, and its r²SCAN+rVV10 relaxations in our DFT code, 6 runs (96 atoms): 189 to 758 s each on 8 vCPUs (AMD EPYC).", "r²SCAN+rVV10 relaxations and responses to fields and strains, for 3 phases, in our DFT code (96 atoms): 4,485 s on 16 vCPUs (AMD EPYC).", "the phases relaxed again in r²SCAN, in our DFT code, with steps from PET-MAD (96 atoms): 231 s on 8 vCPUs (AMD EPYC).", "r²SCAN relaxations and responses to fields and strains, for 3 phases, in our DFT code (96 atoms): 2,714 s on 16 vCPUs (AMD EPYC).", "the phases relaxed again in PBEsol, in our DFT code, with steps from PET-MAD (96 atoms): 93 s on 8 vCPUs (AMD EPYC).", "PBEsol relaxations and responses to fields and strains, for 3 phases, in our DFT code (96 atoms): 1,546 s on 16 vCPUs (AMD EPYC).", "the phases relaxed again in LDA, in our DFT code, with steps from PET-MAD (96 atoms): 148 s on 8 vCPUs (AMD EPYC).", "LDA relaxations and responses to fields and strains, for 3 phases, in our DFT code (96 atoms): 1,529 s on 16 vCPUs (AMD EPYC).", "HSE06 relaxations and responses to fields and strains, for 3 phases, in our DFT code (96 atoms): 531 s on one H200."]}